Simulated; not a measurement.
{"series": "HfCp2Cl2* (Cp is cyclopentadienyl, C5H5), on the clean faces of conductors", "what_changes": "the face", "about": "These values are gathered from the members' own records, and the series may have further members that aren't given here. A pair of members is compared in the methods that have both. The methods disagree on it if two put it in opposite orders, each by more than any stated margin, and it's otherwise too close to tell if one is within that margin. Signs are counted likewise. A percentage is null where the mean size is within the margin. Agreement between methods doesn't show that they're right.", "quantities": [{"quantity": "the energy of HfCp2Cl2(g) → HfCp2Cl2*, in eV", "methods_and_checks": ["Plane-wave PAW DFT. rev-vdW-DF2 made the structures and vibrations, from starts that learned potentials proposed, and r²SCAN+rVV10, optB88-vdW and RPBE are single points on those structures. optB88-vdW is close kin to rev-vdW-DF2, so their agreement shows little, and RPBE has no dispersion, so it binds large fragments too weakly. A star marks what is adsorbed. Each fragment is alone in its cell on a clean face, where a film that grows is crowded and rough. Energies are electronic, with no zero-point energy unless they say so. Against 9 binding energies of H, O and small molecules on Ru, Rh and Ir, derived from measurements, the mean absolute error was 0.33 eV (29% of the mean size) in rev-vdW-DF2, 0.49 (43%) in r²SCAN+rVV10, 0.33 (29%) in optB88-vdW and 0.29 (25%) in RPBE. In rev-vdW-DF2, all of them were too strong. RPBE's error is mostly that of NH₃ and two alkanes, which it binds too weakly or not at all. In rev-vdW-DF2, 7 differences between them of over 0.2 eV (0.61 on average) were 25% off, and 100% had the right sign. So rev-vdW-DF2 missed our pass mark (0.2 eV and 25%, with differences under 50% off and 85% right in sign). Trends between faces are barely tested. No measured case had a halogen, a precursor or a large ligand, or was on Mo or a compound. In all 26 whole reactions that were checked against tabulated enthalpies (of metal halides, carbonyls and RuO₄), all four methods put the way from the gaseous precursor to the film too far uphill, by a mean 1.6 to 1.9 eV a molecule (47% to 57% of the mean size). Their spread doesn't show this error, and how it's shared among the steps is unknown."], "members": [{"member": "HfN(100)", "rev-vdW-DF2": -1.76, "r²SCAN+rVV10": -2.26, "optB88-vdW": -2.0, "RPBE": -0.6}, {"member": "HfSi(210)", "rev-vdW-DF2": -1.95, "r²SCAN+rVV10": -2.09, "optB88-vdW": -2.07, "RPBE": -0.21}], "agreement": {"margin": 0.05, "all methods but RPBE": {"on_each_member's_sign": {"agree": 2, "disagree": 0}, "on_each_pair's_order": {"agree": 0, "disagree": 1}}, "all methods": {"on_each_member's_sign": {"agree": 2, "disagree": 0}, "on_each_pair's_order": {"agree": 0, "disagree": 1}}, "r²SCAN+rVV10 against rev-vdW-DF2": {"on_each_member's_sign": {"agree": 2, "disagree": 0}, "on_each_pair's_order": {"agree": 0, "disagree": 1}, "mean_difference": -0.32, "mean_absolute_difference_as_percent_of_the_mean_size": 17.3, "mean_absolute_difference_in_changes_between_members_as_percent_of_their_mean_size": 189.5}, "optB88-vdW against rev-vdW-DF2": {"on_each_member's_sign": {"agree": 2, "disagree": 0}, "on_each_pair's_order": {"agree": 1, "disagree": 0}, "mean_difference": -0.18, "mean_absolute_difference_as_percent_of_the_mean_size": 9.7, "mean_absolute_difference_in_changes_between_members_as_percent_of_their_mean_size": 63.2}, "RPBE against rev-vdW-DF2": {"on_each_member's_sign": {"agree": 2, "disagree": 0}, "on_each_pair's_order": {"agree": 0, "disagree": 1}, "mean_difference": 1.45, "mean_absolute_difference_as_percent_of_the_mean_size": 78.2, "mean_absolute_difference_in_changes_between_members_as_percent_of_their_mean_size": 305.3}}}]}